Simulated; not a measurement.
{"formula": "Ba3SnP3", "space_group": "Pnma", "property": "relaxed structure and formation energy", "method": {"name": "r²SCAN+rVV10", "program": "dft"}, "notes": ["A learned potential took the relaxation's first steps, and DFT finished it. No distortion of lower symmetry was looked for, except any that an order of spins or orbitals brings, so the crystal may be unstable against one.", "The values with spin–orbit coupling rest on a further run, with no atom moved. All the others leave it out.", "The hull is built from a list of measured and predicted phases of these elements, in the same method. Most of those were relaxed by a learned potential and then loosely by DFT, which in a few left the potential's cell as it was.", "The states at the Fermi level are averaged over about 0.1 eV.", "A label such as Ba1 counts that element's sites, in the structure's order.", "The formation energy is relative to bcc Ba, grey Sn and black P (measured enthalpies usually start from red P or else from white P, which lies higher)."], "structure": {"cell": {"a": 13.22, "b": 4.849, "c": 13.717}, "sites": [["Ba", "4c", 0.0787, 0.25, 0.1075], ["Ba", "4c", 0.2799, 0.25, 0.2991], ["Ba", "4c", 0.3611, 0.25, 0.9937], ["Sn", "4c", 0.0488, 0.25, 0.6946], ["P", "4c", 0.028, 0.25, 0.3425], ["P", "4c", 0.0888, 0.25, 0.8794], ["P", "4c", 0.2343, 0.25, 0.6244]], "relaxed_in": "r²SCAN+rVV10", "before_relaxation": {"source": "a calculated one from the Alexandria database", "space_group": "Pnma", "cell": {"a": 13.515, "b": 4.852, "c": 13.97}, "sites": [["Ba", "4c", 0.0794, 0.25, 0.1069], ["Ba", "4c", 0.2819, 0.25, 0.3003], ["Ba", "4c", 0.3648, 0.25, 0.9995], ["Sn", "4c", 0.0461, 0.25, 0.6965], ["P", "4c", 0.0337, 0.25, 0.3423], ["P", "4c", 0.0853, 0.25, 0.8799], ["P", "4c", 0.2301, 0.25, 0.6266]]}}, "values": {"formation_energy_eV_per_atom": -1.078, "energy_above_hull_meV_per_atom": 38, "cohesive_energy_eV_per_atom": 4.05, "band_gap_eV": 0.0, "states_at_fermi_level_per_eV_per_atom": 0.07, "unenhanced_sommerfeld_coefficient_mJ_per_K2_per_mol_of_atoms": 0.17, "density_g_per_cm3": 4.71, "volume_Å3_per_atom": 31.4, "magnetic_order": "none", "formation_energy_with_spin_orbit_eV_per_atom": -1.078, "band_gap_with_spin_orbit_eV": 0.0, "states_at_fermi_level_with_spin_orbit_per_eV_per_atom": 0.07, "dimensions_of_bonding": 3, "is_polar": false, "nearest_neighbours_Å": {"Sn–P": 2.59, "Ba–P": 3.13}, "neighbours": {"Ba1": "6 P (1 at 3.13, 3 at 3.29 and 2 at 3.47 Å) [BaP₆ octahedron, uneven bonds, angles 79 to 95°]", "Ba2": "6 P at 3.18 to 3.81 Å, 2 Sn at 3.61 Å and 1 Ba at 3.74 Å [1 more P at 4.50 Å]", "Ba3": "6 P at 3.15 to 3.93 Å and 3 Sn (1 at 3.58 and 2 at 3.86 Å) [BaP₆ octahedron, uneven bonds, angles 82 to 98°]", "Sn": "4 P (1 at 2.59, 1 at 2.63 and 2 at 2.68 Å) [SnP₄, with angles of 100, 105, 106 and 130°]", "P1": "2 Sn at 2.68 Å (130° apart) and 6 Ba at 3.15 to 3.81 Å", "P2": "1 Sn at 2.59 Å and 6 Ba (5 at 3.13 to 3.29 and 1 at 3.93 Å)", "P3": "1 Sn at 2.63 Å and 6 Ba (2 at 3.27, 2 at 3.41 and 2 at 3.47 Å)"}, "lowest_mixture_of_other_formulas": [{"formula": "Ba3P4", "space_group": "Fdd2", "share_of_atoms": 0.625, "formation_energy_eV_per_atom": -1.186, "structure_is_from": "the Materials Project"}, {"formula": "BaSn2", "space_group": "P-3m1", "share_of_atoms": 0.214, "formation_energy_eV_per_atom": -0.726, "structure_is_from": "the Materials Project"}, {"formula": "Ba5P4", "space_group": "Cmce", "share_of_atoms": 0.161, "formation_energy_eV_per_atom": -1.291, "structure_is_from": "the Materials Project"}], "energy_above_that_mixture_meV_per_atom": 26}, "notes_on_the_results": {"notes": ["Through its 6 P, Ba1 shares faces with 3 Ba, edges with 4 Ba and 2 Sn, and corners with 13 Ba (Ba–P–Ba 112 to 162°) and 3 Sn. Through its 6 P, Ba2 shares faces with 3 Ba and 2 Sn, edges with 4 Ba, and corners with 13 Ba (Ba–P–Ba 112 to 162°) and 2 Sn. Through its 6 P, Ba3 shares faces with 2 Ba, edges with 6 Ba and 3 Sn, and corners with 12 Ba (Ba–P–Ba 120 to 153°) and 3 Sn. Through its 4 P, Sn shares faces with 2 Ba, edges with 5 Ba, and corners with 8 Ba and 2 Sn (Sn–P–Sn 130°).", "The crystal lies 38 meV per atom above another structure of this formula, one from the Materials Project in space group P2_1/c. That structure has a formation energy of −1.116 eV per atom and 31.4 Å³ per atom, and is listed with 28 atoms in its primitive cell. On its own mesh of k-points, that structure's gap is 1.1 eV in r²SCAN+rVV10. The Materials Project or the COD lists a sample in that space group.", "No moments survive from a start with parallel spins."], "on_the_method": {"known_error": "On compounds with a large volume per atom in our tests, it missed measured formation enthalpies by 0.06 eV per atom and volumes by 1.7% on average. Its competing phases and elements may have used any of our builds. Put on one zero, their energies agreed within 0.13 meV per atom in nine of ten, but about one magnetic run in fifty ended in another state."}}, "run_times": {"relaxation_and_ground_state": ["The learned potential PET-MAD, first guess at the structure, which DFT may not use (28 atoms): 10 s on 4 vCPUs (AMD EPYC).", "r²SCAN+rVV10 single point, 4 runs (28 atoms): from 5 s (40 k-points, light settings) to 34 s (40 k-points, spin-polarised, light settings) on 16 vCPUs, summing to 66 s.", "r²SCAN+rVV10 relaxation (28 atoms, 40 k-points, 6 steps): 48 s on 16 vCPUs (Intel Xeon).", "r²SCAN+rVV10 single point with band energies (28 atoms, 48 k-points, bands at 87 k-points): 66 s on 16 vCPUs (Intel Xeon).", "r²SCAN+rVV10 single point with density of states (28 atoms, 32 k-points, 256-point k-mesh for the density of states): 71 s on 16 vCPUs (Intel Xeon).", "r²SCAN+rVV10+SOC single point with density of states (28 atoms, 32 k-points, 256-point k-mesh for the density of states): 81 s on 16 vCPUs (Intel Xeon).", "Together these used 89 vCPU-minutes."]}}